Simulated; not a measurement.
{"formula": "FeO", "space_group": "C2/c", "property": "band gap", "method": {"name": "HSE06, without phonons or spin–orbit coupling", "program": "dft", "known_error": "In our tests on 44 magnetic insulators of 3d metals, HSE06 missed the measured gap, mostly an edge of absorption, by 0.7 eV on average, and was usually too wide."}, "notes": ["Those differ slightly, which adds to the error of any difference between the runs, and can by itself fail a check.", "Whether the gap is direct is judged in the zone of the magnetic cell, which is twice as large as the crystal's primitive cell and folds its bands.", "The remaining notes are on the crystal's structure and ground state.", "r²SCAN+U can choose the wrong magnetic order, or give one to a crystal that really has none.", "With a U, an order of the d orbitals can distort a crystal far more than it really does."], "caution": "The crystal's structure or ground state is in some doubt; see the notes after the results.", "structure": {"cell": {"a": 5.416, "b": 3.06, "c": 5.362, "beta": 112.07}, "sites": [["Fe", "4c", 0.25, 0.25, 0], ["O", "4e", 0, 0.2037, 0.25]], "relaxed_in": "r²SCAN+U (U = 2.5 eV on Fe)", "starting_structure": "a calculated one from the Materials Project"}, "values": {"band_gap_eV": 2.25, "gap_type": "indirect, but nearly direct", "least_direct_gap_eV": 2.26, "sizes_of_the_largest_moments_within_atomic_spheres_μB": {"Fe": 3.4}}, "measured": ["Measured on FeO (Fm-3m): ordered moment 4.03 μB (for Fe, for the composition Fe₀.₉₉O, at 8 K, by neutron diffraction, on a powder)."], "ground_state": {"method": "r²SCAN+U", "program": "dft", "energy_above_hull_meV_per_atom": 10, "band_gap_eV": 1.79, "magnetic_order": "antiferromagnetic"}, "notes_on_the_results": {"notes": ["The remaining notes are on the crystal's structure and ground state.", "The crystal's relaxation began in space group C2/m with 4 atoms in the primitive cell, and didn't keep that symmetry.", "The lowest calculated mixture of competing phases rests on the fitted energy of Fe, with which that metal's compounds are usually off by 0.1 eV for each of its atoms, and seldom by over 0.3. Alloys and other metal-rich compounds of Fe are left out in r²SCAN+U, and one of them might lower the mixture."]}, "run_times": {"this_property": ["HSE06 single point with band energies (8 atoms, 84 k-points, bands at 1 k-point, spin-polarised): 14 s on 16 vCPUs (AMD EPYC).", "PBEsol+U single point, 2 runs (8 atoms, 45 k-points, spin-polarised): 3 to 5 s each on 4 vCPUs (AMD EPYC 9R45).", "PBEsol+U search for the lowest filling of the orbitals (8 atoms, 45 k-points, spin-polarised, light settings): 3 s on 4 vCPUs (AMD EPYC).", "HSE06 single point with band energies (8 atoms, 84 k-points, bands at 1 k-point, spin-polarised): 65 s on 16 vCPUs (AMD EPYC).", "Together these used 22 vCPU-minutes."]}}